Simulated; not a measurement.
{"material": "amorphous Ti₆₂Nb₂₃La₁₀Zr₅ oxide", "nominal_atomic_percent": {"La": 3.26, "Nb": 7.5, "O": 67.37, "Ti": 20.23, "Zr": 1.63}, "how_its_cells_were_made": "The learned potential PET-MAD-S 1.6 cooled 6 melts of about 99 atoms (starting temperature 2900 to 3500 K) at 64 to 77 K/ps, with its pressure corrected to DFT's, to 45% of their starting temperature, and then to 300 K in a few ps. VASP, in r²SCAN+rVV10 without spin, then relaxed each glass's atoms and volume at 0 K. Springs kept the hot anions from pairing. So fast a quench leaves more disorder than a real glass has, and the composition may really crystallise or unmix.", "cell": "Number 4 of 6. One cell's values scatter about the glass's.", "atoms_in_the_cell": {"La": 3, "Nb": 7, "O": 66, "Ti": 20, "Zr": 2}, "structure": {"method": "A learned potential's quench, last relaxed in r²SCAN+rVV10 by our DFT code.", "cubic_cell_side_angstrom": 10.651, "positions_angstrom": {"La": [[4.56, 8.2, 6.46], [8.15, 6.87, 0.78], [6.95, 5.25, 5.4]], "Nb": [[8.88, 2.9, 2.91], [1.67, 1.82, 1.35], [3.29, 4.41, 5.73], [0.38, 4.5, 0.01], [0.05, 5.85, 4.39], [4.91, 1.92, 9.12], [9.29, 4.78, 7.87]], "O": [[1.15, 5.98, 2.9], [0.58, 9.14, 9.53], [9.02, 6.58, 3.79], [1.65, 9.18, 3.1], [8.41, 7.82, 6.24], [4.47, 0.89, 4.65], [4.23, 5.98, 5.61], [7.45, 4.42, 7.7], [0.47, 5.32, 8.84], [5.7, 0.0, 2.35], [7.48, 8.42, 2.47], [3.21, 4.21, 3.71], [0.79, 0.16, 0.84], [6.26, 6.76, 7.62], [3.68, 6.76, 2.47], [10.21, 3.87, 3.81], [4.24, 6.35, 9.35], [6.39, 7.39, 4.63], [2.71, 8.32, 0.47], [8.71, 6.47, 8.7], [8.09, 0.31, 0.85], [9.71, 9.49, 4.37], [5.48, 7.68, 1.04], [4.22, 4.86, 1.06], [8.39, 1.1, 3.3], [5.07, 3.48, 5.57], [5.32, 2.67, 2.68], [7.76, 3.62, 1.53], [3.33, 2.32, 0.59], [1.39, 1.9, 3.26], [9.55, 1.06, 9.4], [9.91, 5.45, 1.04], [1.33, 4.57, 5.35], [6.6, 5.26, 10.52], [9.88, 2.38, 1.33], [5.08, 3.78, 8.68], [3.13, 1.96, 8.51], [4.83, 0.4, 10.31], [5.02, 1.07, 7.33], [9.46, 5.29, 6.09], [1.03, 2.62, 10.1], [5.95, 2.55, 0.24], [6.4, 9.35, 7.5], [10.15, 8.52, 1.19], [1.44, 3.81, 1.56], [3.3, 9.82, 7.64], [2.46, 2.37, 5.84], [9.28, 3.75, 9.7], [2.03, 5.74, 0.02], [0.97, 7.3, 5.11], [2.31, 10.24, 5.29], [7.0, 1.54, 8.84], [3.14, 0.45, 2.08], [0.32, 9.12, 6.69], [7.32, 9.88, 4.46], [6.2, 5.64, 2.71], [10.4, 3.12, 7.38], [7.41, 3.39, 4.12], [4.38, 8.77, 3.98], [2.26, 7.46, 7.8], [10.21, 1.53, 5.19], [2.86, 4.66, 7.57], [1.25, 0.6, 7.72], [8.66, 10.61, 6.96], [7.09, 1.4, 5.69], [8.14, 8.73, 9.63]], "Ti": [[8.76, 0.39, 5.21], [2.68, 5.07, 2.3], [7.39, 10.27, 2.49], [0.78, 9.1, 4.93], [5.38, 7.38, 2.9], [0.3, 1.91, 8.55], [3.1, 0.92, 6.97], [5.76, 2.19, 4.52], [3.39, 10.26, 3.76], [3.9, 6.94, 0.48], [7.73, 7.91, 7.92], [1.26, 9.05, 1.33], [8.1, 8.18, 4.46], [5.91, 5.32, 8.89], [5.81, 4.17, 1.58], [1.49, 9.24, 8.0], [2.32, 5.94, 8.73], [6.91, 0.47, 7.35], [0.9, 2.67, 4.83], [4.74, 1.23, 1.27]], "Zr": [[9.55, 9.9, 10.37], [8.14, 2.26, 10.54]]}}, "density": {"method": "The volume that VASP's r²SCAN+rVV10 gave after the learned potential's quench.", "known_error": "It was 4% from the measured density (root mean square) in 45 oxide glasses and dense films.", "g_per_cm3": 4.48}, "thermal_conductivity": {"method": "Calculated by the harmonic theory of Allen and Feldman, in r²SCAN+rVV10 without spin, by our plane-wave PAW DFT code. That relaxed the cell's atoms again at its volume, to 0.003 eV/Å, and found its force constants by perturbation theory, at 500 eV and Γ. They were interpolated to 4×4×4 wavevectors, with the long-ranged forces of the Born charges. A mode's diffusivity sums its couplings to the others by the heat flux, and we gave that sum's delta function a Gaussian's standard deviation of 1.2 meV, which is four spacings of the lower half of the modes. The modes have Bose–Einstein statistics, and the structure is frozen at every temperature. Anharmonicity, the long free paths of sound waves, any electrons' heat and a film's interfaces are left out.", "known_error": "It usually reads low, and it failed its check on films. For about 55 bulk oxide glasses at room temperature, it gave a median 0.8 of the measured value, and 0.65 to 1.1 for eight in ten. About a quarter of those were measured as diffusivities, which we multiplied by our own heat capacities. For 19 oxide and nitride films the median was 0.8 too, but that range was 0.5 to 1.6, and it predicted the changes between one laboratory's films no better than assuming none. In–Zn and In–Ga–Zn oxides read 0.45 to 0.75, and no oxide of Hf or Zr could be checked. Other temperatures are nearly unchecked, and the cold values can be much lower still, as Si₃N₄'s was at 100 K.", "cautions": ["Some of these results are doubtful; see the notes after them."], "at_300_k_w_per_m_k": 1.05, "along_x_y_and_z_at_300_k_w_per_m_k": [1.04, 1.01, 1.09], "by_temperature_w_per_m_k": {"100 K": 0.502, "150 K": 0.709, "200 K": 0.859, "250 K": 0.968, "300 K": 1.05, "400 K": 1.15, "500 K": 1.2, "600 K": 1.24}, "notes_on_the_results": {"cautions": ["In this cell, some interpolated modes away from Γ are imaginary, and are left out.", "In this cell, halving or doubling the Gaussian changes the value at 300 K by 12%.", "In this cell, halving or doubling the Gaussian changes the value at 100 K by 24%."]}}, "dielectric_response": {"method": "Perturbation theory in r²SCAN+rVV10 by our DFT code, on a shifted 2×2×2 mesh, with the ions' part from the harmonic modes at Γ. One soft mode can dominate that part in a cell.", "known_error": "These weren't themselves checked against measurements. In 356 oxide cells both constants were a median 2% above those of a method in VASP, whose static constant erred by about 25% against measured oxides. That one was 1.6 to 1.8 times too high for five of nine films with much La or Zr, and only 0.4 to 0.6 of the four highest measured constants, those of Nb₂O₅, SrTa₂O₆, LaLuO₃ and a bismuth borate.", "electronic_dielectric_constant": 5.17, "static_dielectric_constant": 27.4, "mean_born_charges_e": {"La": 4.62, "Nb": 6.42, "O": -2.63, "Ti": 5.2, "Zr": 5.56}}, "run_times": ["r²SCAN+rVV10 relaxation, perturbation theory with a field and Allen–Feldman sums in our DFT code (98 atoms): 594 s on 16 vCPUs (AMD EPYC)."]}